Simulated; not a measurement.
{"formula": "Rb2B10O14(OH)4·H2O", "space_group": "P-1", "property": "electric field gradients and quadrupole couplings", "method": {"name": "r²SCAN", "program": "dft", "known_error": "In our tests on 74 crystals, 83 quadrupole couplings of various elements lay typically 10% from the measured ones, and within 25% four times in five, though small ones can be far off."}, "notes": ["The gradients are for atoms at rest. Vzz is the tensor's principal value of largest size. A coupling is the size of eQVzz/h, for the isotope's tabulated quadrupole moment Q (Stone, IAEA, INDC(NDS)-0833, 2021). A site's number counts its element's sites in the structure's order.", "Our tests had no ²H. Where water or a CH₃, NH₃ or NH₄ group turns, a measured coupling is an average, and can be far smaller.", "The remaining notes are on the crystal's structure and ground state.", "The gap in r²SCAN is typically 20 to 30% too narrow, by our tests."], "caution": "The crystal's structure or ground state is in some doubt; see the notes after the results.", "structure": {"cell": {"a": 7.602, "b": 9.236, "c": 12.104, "alpha": 99.62, "beta": 106.99, "gamma": 91.56}, "sites": [["Rb", "2i", 0.0097, 0.4564, 0.2426], ["Rb", "2i", 0.4026, 0.2087, 0.7092], ["H", "2i", 0.0861, 0.8272, 0.5934], ["H", "2i", 0.1207, 0.3694, 0.4984], ["H", "2i", 0.2824, 0.8503, 0.7758], ["H", "2i", 0.1464, 0.9742, 0.7794], ["H", "2i", 0.2406, 0.1133, 0.1312], ["H", "2i", 0.3596, 0.9158, 0.0225], ["B", "2i", 0.0838, 0.146, 0.9738], ["B", "2i", 0.0871, 0.8415, 0.4334], ["B", "2i", 0.0973, 0.8392, 0.2307], ["B", "2i", 0.1335, 0.6723, 0.0578], ["B", "2i", 0.2787, 0.0259, 0.3992], ["B", "2i", 0.3108, 0.5431, 0.5588], ["B", "2i", 0.325, 0.4572, 0.0587], ["B", "2i", 0.4626, 0.2564, 0.3995], ["B", "2i", 0.4891, 0.7415, 0.9689], ["B", "2i", 0.4924, 0.6361, 0.7659], ["O", "2i", 0.007, 0.742, 0.9799], ["O", "2i", 0.02, 0.7873, 0.3166], ["O", "2i", 0.0276, 0.7762, 0.5106], ["O", "2i", 0.0512, 0.1054, 0.8569], ["O", "2i", 0.1991, 0.9093, 0.7266], ["O", "2i", 0.1752, 0.7147, 0.1745], ["O", "2i", 0.1899, 0.4425, 0.4738], ["O", "2i", 0.2106, 0.965, 0.4768], ["O", "2i", 0.205, 0.5529, 0.0057], ["O", "2i", 0.2125, 0.0762, 0.0473], ["O", "2i", 0.2422, 0.9598, 0.2861], ["O", "2i", 0.3403, 0.5445, 0.6753], ["O", "2i", 0.3775, 0.4613, 0.1752], ["O", "2i", 0.3838, 0.3541, 0.9831], ["O", "2i", 0.3893, 0.1537, 0.4476], ["O", "2i", 0.4097, 0.2636, 0.2838], ["O", "2i", 0.4026, 0.6452, 0.5195], ["O", "2i", 0.4154, 0.7276, 0.8509], ["O", "2i", 0.4432, 0.8427, 0.0495]], "relaxed_in": "r²SCAN", "starting_structure": "a measured one from the Crystallography Open Database"}, "values": {"sites": {"Rb1": {"Vzz_1e21_V_per_m2": -4.1, "asymmetry": 0.41, "isotope": "87Rb", "quadrupole_coupling_size_MHz": 13.2, "highest_NQR_line_MHz": 6.79}, "Rb2": {"Vzz_1e21_V_per_m2": 1.81, "asymmetry": 0.76, "isotope": "87Rb", "quadrupole_coupling_size_MHz": 5.85, "highest_NQR_line_MHz": 3.19}, "H1": {"Vzz_1e21_V_per_m2": 2.71, "asymmetry": 0.08, "isotope": "2H", "quadrupole_coupling_size_MHz": 0.188, "highest_NQR_line_MHz": 0.145}, "H2": {"Vzz_1e21_V_per_m2": 3.33, "asymmetry": 0.08, "isotope": "2H", "quadrupole_coupling_size_MHz": 0.23, "highest_NQR_line_MHz": 0.177}, "H3": {"Vzz_1e21_V_per_m2": 3.38, "asymmetry": 0.14, "isotope": "2H", "quadrupole_coupling_size_MHz": 0.234, "highest_NQR_line_MHz": 0.184}, "H4": {"Vzz_1e21_V_per_m2": 3.32, "asymmetry": 0.14, "isotope": "2H", "quadrupole_coupling_size_MHz": 0.23, "highest_NQR_line_MHz": 0.181}, "H5": {"Vzz_1e21_V_per_m2": 3.84, "asymmetry": 0.07, "isotope": "2H", "quadrupole_coupling_size_MHz": 0.265, "highest_NQR_line_MHz": 0.204}, "H6": {"Vzz_1e21_V_per_m2": 3.82, "asymmetry": 0.05, "isotope": "2H", "quadrupole_coupling_size_MHz": 0.264, "highest_NQR_line_MHz": 0.201}, "B1": {"Vzz_1e21_V_per_m2": 2.5, "asymmetry": 0.27, "Vzz_axis": "at 89° to its shortest bond (to O)", "isotope": "11B", "quadrupole_coupling_size_MHz": 2.46, "highest_NQR_line_MHz": 1.24}, "B2": {"Vzz_1e21_V_per_m2": 2.55, "asymmetry": 0.23, "Vzz_axis": "at 89° to its shortest bond (to O)", "isotope": "11B", "quadrupole_coupling_size_MHz": 2.5, "highest_NQR_line_MHz": 1.26}, "B3": {"Vzz_1e21_V_per_m2": -0.29, "asymmetry": 0.45, "Vzz_axis": "at 50° to its shortest bond (to O)", "isotope": "11B", "quadrupole_coupling_size_MHz": 0.288, "highest_NQR_line_MHz": 0.149}, "B4": {"Vzz_1e21_V_per_m2": 2.55, "asymmetry": 0.18, "Vzz_axis": "at 89° to its shortest bond (to O)", "isotope": "11B", "quadrupole_coupling_size_MHz": 2.51, "highest_NQR_line_MHz": 1.26}, "B5": {"Vzz_1e21_V_per_m2": 2.57, "asymmetry": 0.11, "Vzz_axis": "at 90° to its shortest bond (to O)", "isotope": "11B", "quadrupole_coupling_size_MHz": 2.52, "highest_NQR_line_MHz": 1.26}, "B6": {"Vzz_1e21_V_per_m2": 2.56, "asymmetry": 0.17, "Vzz_axis": "at 90° to its shortest bond (to O)", "isotope": "11B", "quadrupole_coupling_size_MHz": 2.51, "highest_NQR_line_MHz": 1.26}, "B7": {"Vzz_1e21_V_per_m2": 2.55, "asymmetry": 0.15, "Vzz_axis": "at 90° to its shortest bond (to O)", "isotope": "11B", "quadrupole_coupling_size_MHz": 2.5, "highest_NQR_line_MHz": 1.26}, "B8": {"Vzz_1e21_V_per_m2": 2.57, "asymmetry": 0.09, "Vzz_axis": "at 89° to its shortest bond (to O)", "isotope": "11B", "quadrupole_coupling_size_MHz": 2.52, "highest_NQR_line_MHz": 1.26}, "B9": {"Vzz_1e21_V_per_m2": 2.54, "asymmetry": 0.2, "Vzz_axis": "at 89° to its shortest bond (to O)", "isotope": "11B", "quadrupole_coupling_size_MHz": 2.49, "highest_NQR_line_MHz": 1.25}, "B10": {"Vzz_1e21_V_per_m2": -0.32, "asymmetry": 0.56, "Vzz_axis": "at 44° to its shortest bond (to O)", "isotope": "11B", "quadrupole_coupling_size_MHz": 0.312, "highest_NQR_line_MHz": 0.164}, "O1": {"Vzz_1e21_V_per_m2": 7.98, "asymmetry": 0.3, "isotope": "17O", "quadrupole_coupling_size_MHz": 4.94, "highest_NQR_line_MHz": 1.46}, "O2": {"Vzz_1e21_V_per_m2": 8.26, "asymmetry": 0.2, "isotope": "17O", "quadrupole_coupling_size_MHz": 5.11, "highest_NQR_line_MHz": 1.52}, "O3": {"Vzz_1e21_V_per_m2": 9.36, "asymmetry": 0.55, "isotope": "17O", "quadrupole_coupling_size_MHz": 5.79, "highest_NQR_line_MHz": 1.65}, "O4": {"Vzz_1e21_V_per_m2": 8.27, "asymmetry": 0.24, "isotope": "17O", "quadrupole_coupling_size_MHz": 5.12, "highest_NQR_line_MHz": 1.52}, "O5": {"Vzz_1e21_V_per_m2": -12.8, "asymmetry": 0.77, "isotope": "17O", "quadrupole_coupling_size_MHz": 7.94, "highest_NQR_line_MHz": 2.18}, "O6": {"Vzz_1e21_V_per_m2": 8.41, "asymmetry": 0.27, "isotope": "17O", "quadrupole_coupling_size_MHz": 5.21, "highest_NQR_line_MHz": 1.54}, "O7": {"Vzz_1e21_V_per_m2": 10.5, "asymmetry": 0.26, "isotope": "17O", "quadrupole_coupling_size_MHz": 6.49, "highest_NQR_line_MHz": 1.92}, "O8": {"Vzz_1e21_V_per_m2": 7.76, "asymmetry": 0.31, "isotope": "17O", "quadrupole_coupling_size_MHz": 4.8, "highest_NQR_line_MHz": 1.41}, "O9": {"Vzz_1e21_V_per_m2": 9.05, "asymmetry": 0.46, "isotope": "17O", "quadrupole_coupling_size_MHz": 5.6, "highest_NQR_line_MHz": 1.62}, "O10": {"Vzz_1e21_V_per_m2": 11.6, "asymmetry": 0.4, "isotope": "17O", "quadrupole_coupling_size_MHz": 7.15, "highest_NQR_line_MHz": 2.08}, "O11": {"Vzz_1e21_V_per_m2": 8.25, "asymmetry": 0.38, "isotope": "17O", "quadrupole_coupling_size_MHz": 5.1, "highest_NQR_line_MHz": 1.49}, "O12": {"Vzz_1e21_V_per_m2": 8.27, "asymmetry": 0.2, "isotope": "17O", "quadrupole_coupling_size_MHz": 5.12, "highest_NQR_line_MHz": 1.52}, "O13": {"Vzz_1e21_V_per_m2": 8.43, "asymmetry": 0.29, "isotope": "17O", "quadrupole_coupling_size_MHz": 5.22, "highest_NQR_line_MHz": 1.54}, "O14": {"Vzz_1e21_V_per_m2": 7.8, "asymmetry": 0.33, "isotope": "17O", "quadrupole_coupling_size_MHz": 4.83, "highest_NQR_line_MHz": 1.42}, "O15": {"Vzz_1e21_V_per_m2": 9.16, "asymmetry": 0.44, "isotope": "17O", "quadrupole_coupling_size_MHz": 5.67, "highest_NQR_line_MHz": 1.64}, "O16": {"Vzz_1e21_V_per_m2": 8.37, "asymmetry": 0.22, "isotope": "17O", "quadrupole_coupling_size_MHz": 5.18, "highest_NQR_line_MHz": 1.54}, "O17": {"Vzz_1e21_V_per_m2": 7.62, "asymmetry": 0.33, "isotope": "17O", "quadrupole_coupling_size_MHz": 4.71, "highest_NQR_line_MHz": 1.39}, "O18": {"Vzz_1e21_V_per_m2": 8.26, "asymmetry": 0.28, "isotope": "17O", "quadrupole_coupling_size_MHz": 5.12, "highest_NQR_line_MHz": 1.51}, "O19": {"Vzz_1e21_V_per_m2": 11.6, "asymmetry": 0.25, "isotope": "17O", "quadrupole_coupling_size_MHz": 7.18, "highest_NQR_line_MHz": 2.13}}}, "ground_state": {"method": "r²SCAN", "program": "dft", "energy_above_hull_meV_per_atom": 0, "magnetic_order": "none"}, "notes_on_the_results": {"notes": ["By Löwdin's projections, B5's p orbital along the axis of Vzz holds 0.51 electrons, and the two across it 0.61 each on average; B6's p orbital along the axis of Vzz holds 0.52 electrons, and the two across it 0.61 each on average; B8's p orbital along the axis of Vzz holds 0.50 electrons, and the two across it 0.61 each on average. These counts move charge from anions to cations, so they compare only between sites with like neighbours, and to about 0.03 electron. In our tests an imbalance of under 0.2 electron followed the gradient poorly.", "The remaining notes are on the crystal's structure and ground state.", "The crystal's relaxation moved far from the starting structure."]}, "run_times": {"this_property": ["r²SCAN single point with electric field gradients (74 atoms, 60 k-points): 28 s on 16 vCPUs (AMD EPYC).", "r²SCAN single point (74 atoms, 60 k-points): 39 s on 16 vCPUs (AMD EPYC).", "Together these used 18 vCPU-minutes."]}}